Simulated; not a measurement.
{"formula": "PbHfO3", "space_group": "Pbam", "property": "the electronic and static permittivities, Born charges and optical vibrations at Γ", "method": {"name": "the dielectric response, starting from the crystal as relaxed in PBE+D3", "program": "our DFT code", "run_in": "PBE+D3", "as_run": ["Our DFT code calculated the response to a field and the vibrations at Γ by perturbation theory in PBE+D3, for the relaxed crystal."], "by_quantity": ["birefringence: PBE+D3, of the electrons alone, at long wavelengths; in size", "refractive index: PBE+D3, of the electrons alone, at long wavelengths"], "in_general": "Perturbation theory gives the electronic permittivity and, except in most magnets, the Born charges. Where it can't take the ground state's functional, another stands in. Harmonic vibrations give the ions' part. Against measurements, r²SCAN's electronic permittivity was typically 5% off (HSE06's 2%), at worst 31% high or 66% low, and the top frequency 3%. Across 120 crystals, r²SCAN's static permittivity was typically 4% off below 20, and 21% above. Our DFT code gives the electrons' response and force constants. A repeat uses VASP. Our own scripts take slopes where runs give only forces or Berry phases, impose symmetry and sum rules, find the modes, and apply Gonze and Lee's formulas."}, "notes": ["Our DFT code calculated the response to a field and the vibrations at Γ by perturbation theory in PBE+D3, for the relaxed crystal."], "values": {"electronic_permittivity": 6.08, "static_permittivity": 91.9, "refractive_index": 2.467, "birefringence": 0.045, "lowest_optical_vibration_at_Γ_in_cm⁻¹": 22, "highest_vibration_at_Γ_without_the_longitudinal_shift_in_cm⁻¹": 782, "highest_vibration_at_Γ_with_the_longitudinal_shift_in_cm⁻¹": 782}, "structure": {"cell": {"a": 5.866, "b": 11.761, "c": 8.203}, "sites": [["Pb", "4g", 0.2139, 0.1291, 0], ["Pb", "4h", 0.2103, 0.1229, 0.5], ["Hf", "8i", 0.2433, 0.3756, 0.2504], ["O", "4e", 0, 0, 0.2944], ["O", "4f", 0, 0.5, 0.2733], ["O", "4g", 0.2089, 0.9053, 0], ["O", "4h", 0.2312, 0.8435, 0.5], ["O", "8i", 0.0251, 0.2407, 0.2185]], "relaxed_in": "PBE+D3", "starting_structure": "a measured one from the Crystallography Open Database"}, "notes_on_the_results": {"notes": ["Electronic permittivity ε∞, with the ions held: 5.98 along a, 6.20 along b and 6.07 along c, with a mean of 6.08. Well below the gap and above the vibrations, the mean gives a refractive index of 2.467, and the birefringence is 0.045.", "Born charges in e, as means over directions, with their range over an element's sites: Pb +3.50 to +3.57, Hf +5.68, O −3.11 to −3.06.", "Static permittivity, with the ions free and the cell held: 68.0 along a, 120 along b and 87.6 along c, with a mean of 91.9. Of the 85.9 that the ions add to the mean, 18.0 comes from the vibration at 63 cm⁻¹ (kinetic energy 46% Pb, 30% O and 23% Hf), 11.5 from that at 51 cm⁻¹ (75% Pb, 15% Hf and 10% O) and 10.1 from that at 45 cm⁻¹ (84% Pb). The polar vibrations' mean frequency, weighted by what each adds and taken over inverse squares, is 68 cm⁻¹.", "Optical vibrations at Γ, without the longitudinal shift, run from 22 to 782 cm⁻¹, and number 117. The lowest one's kinetic energy is 74% Pb and 23% O, and the highest one's 100% O. With the field that a long polar wave brings, the polar vibrations reach 758 cm⁻¹ at most, so the highest frequency is still the 782 of one that isn't polar."]}, "run_times": {"this_calculation": ["Our DFT code, PBE+D3 DFPT Γ-point phonons, permittivity and Born charges with their ground state (40 atoms, 36 k-points, 192-point k-mesh for the field's response in a reduced basis): 45 min on 16 vCPUs (AMD EPYC)."]}}